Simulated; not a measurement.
{"formula": "C6H10N3O11P2Tb", "space_group": "C2/c", "property": "refractive index and optical absorption", "method": {"name": "r²SCAN+rVV10 by independent particles, moved to HSE06's gap, without excitons, local fields, phonons or spin–orbit coupling", "program": "our DFT code", "known_error": "We have no test with 4f electrons held in the core, and in our tests on 54 other crystals with direct gaps over 1.2 eV, it missed the refractive index measured below the gap by 3% on average."}, "notes": ["Local fields, which are strong in a molecule or a molecular ion, would lower the index most along its bonds, and can halve the birefringence, though they hardly changed a carbonate's. The 4f electrons of Tb are held in the core, so every transition from or to them is missing, and the real crystal can absorb light below these onsets.", "The nitrate ion also absorbs light near 4.1 eV, by an excitation within the ion, which a band gap leaves out (in water at 303 nm: Holliman et al., 2017, Sci. Rep. 7, 11105).", "Coordinates of k are in the reciprocal axes of the conventional cell.", "The remaining notes are on the crystal's structure and ground state.", "Tb is calculated as trivalent, with its 4f electrons held in the core, so their moment and levels are left out. Its PAW file is pslibrary's, regenerated with an added f projector that was set by agreement with VASP.", "Tb's filled 4f level can really lie above the anions' bands, and narrow the gap greatly.", "The gap in r²SCAN+rVV10 is usually too narrow, unless a real 4f level lies inside it."], "caution": "Some of these results are doubtful; see the notes after them.", "structure": {"cell": {"a": 13.523, "b": 10.637, "c": 9.899, "beta": 107.71}, "sites": [["Tb", "4e", 0, 0.1369, 0.25], ["C", "8f", 0.141, 0.2368, 0.9259], ["C", "8f", 0.1776, 0.2549, 0.6963], ["C", "8f", 0.1821, 0.2361, 0.0841], ["P", "8f", 0.1529, 0.0985, 0.6188], ["O", "4e", 0, 0.5364, 0.25], ["O", "8f", 0.063, 0.3589, 0.3481], ["O", "8f", 0.0768, 0.0323, 0.677], ["O", "8f", 0.1178, 0.2233, 0.15], ["O", "8f", 0.1252, 0.1134, 0.4605], ["O", "8f", 0.2392, 0.4729, 0.3227], ["N", "4e", 0, 0.4209, 0.25], ["N", "8f", 0.2172, 0.2501, 0.8507], ["H", "8f", 0.086, 0.3151, 0.8965], ["H", "8f", 0.0969, 0.1496, 0.8936], ["H", "8f", 0.106, 0.31, 0.6655], ["H", "8f", 0.1833, 0.4345, 0.3528], ["H", "8f", 0.2341, 0.3029, 0.656]], "relaxed_in": "r²SCAN+rVV10", "starting_structure": "a measured one from the Crystallography Open Database"}, "values": {"refractive_index_at_long_wavelengths": 1.64, "electronic_permittivity": 2.69, "refractive_index_at_589_nm": 1.66, "refractive_index_at_589_nm_by_polarisation": {"along b": 1.61, "at 11° from c": 1.64, "at 29° from a": 1.72}, "birefringence_at_long_wavelengths": 0.107, "birefringence_at_589_nm": 0.116, "abbe_number": 48, "onset_of_direct_absorption_at_1_per_μm_eV": 4.98, "onset_above_band_gap_eV": 0.06, "onset_of_direct_absorption_at_10_per_μm_eV": 6.17, "direct_absorption_at_589_nm_per_μm": 0, "efficiency_of_an_ideal_solar_cell_0.5_μm_thick_by_direct_absorption_percent": 0.0}, "ground_state": {"method": "r²SCAN+rVV10", "program": "our DFT code", "energy_above_hull_meV_per_atom": 304, "magnetic_order_without_4f_moments": "none"}, "notes_on_the_results": {"notes": ["Every transition is moved up by 1.16 eV, which makes the least direct gap 4.94 eV, as in HSE06. That is also its band gap, to within 0.02 eV.", "The transition across r²SCAN+rVV10's least direct gap, at the zone-boundary point k = (1, 0, 0), is weak: its Kane energy 2|p|²/m is 0.04 eV, as a mean over polarisations. The first transition at that point whose mean Kane energy is 1 eV or more lies 1.66 eV higher.", "Some polarisation reaches 1 per μm at 4.94 eV, but from 5.30 to 5.50 eV none does, and only at 6.14 eV do they all. The first polarisation lies along b and the last along b, 0° apart. In between, the strongest absorption falls back to 0.07 per μm, at 5.44 eV.", "Up to 12 eV, the mean ε₂, smoothed by 0.1 eV, has peaks of 3.6 at 6.8 eV, 0.73 at 7.7 eV and 2.1 at 10.4 eV.", "A weaker band lies below the main absorption, and the onset at 1 per μm may be either's.", "The onsets share the error of HSE06's gap. In our tests on crystals other than halides to which it gave 4 to 6 eV, HSE06 missed 14 measured band gaps by 0.4 eV on average, nearly always too narrow, and 28 edges of absorption by as much, either way."]}, "run_times": {"this_property": ["Our DFT code, HSE06 single point with band energies (66 atoms, 9 k-points, bands at 6 k-points): 7.9 min on 16 vCPUs (AMD EPYC).", "Our DFT code, r²SCAN+rVV10 single point with independent-particle optics (66 atoms, 30 k-points, 308 bands, k·p interpolation between the k-points): 73 s on 16 vCPUs (AMD EPYC).", "Our DFT code, r²SCAN+rVV10 single point with independent-particle optics (66 atoms, 30 k-points, 1 k-point for the optics, 111 empty bands): 59 s on 16 vCPUs (AMD EPYC).", "Together these used 2.7 vCPU-hours."]}}